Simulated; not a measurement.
{"formula": "CaLaS2", "space_group": "P4/mmm", "property": "Bader charges", "method": {"name": "r²SCAN, with Bader's analysis of the density", "program": "our DFT code", "known_error": "In our tests on over 100 crystals, our DFT code's and VASP's mean charges of an element differed by 0.01 e in the median, and by about 0.3 e at most, in perchlorates, where our DFT code's match a calculation with all the electrons."}, "notes": ["A Bader charge is not an oxidation state: in a salt it's usually smaller, and in an alloy it also counts how the atoms share the space.", "Our own script averages the atoms' charges, and gives any maximum of the density on a bond between two like atoms of a non-metal or metalloid to those atoms.", "Electrons between the atoms, as in an electride, count as an atom's unless the density has a maximum there."], "structure": {"cell": {"a": 4.103, "c": 5.821}, "sites": [["Ca", "1a", 0, 0, 0], ["La", "1d", 0.5, 0.5, 0.5], ["S", "1b", 0, 0, 0.5], ["S", "1c", 0.5, 0.5, 0]], "relaxed_in": "r²SCAN", "starting_structure": "a calculated one from the Open Quantum Materials Database"}, "values": {"mean_charges_e": {"Ca": 1.47, "La": 1.65, "S": -1.56}, "mean_basin_volumes_Å3": {"Ca": 13.9, "La": 22.1, "S": 31.0}}, "ground_state": {"method": "r²SCAN", "program": "our DFT code", "energy_above_hull_meV_per_atom": 52, "magnetic_order": "none"}, "run_times": {"this_property": ["Our DFT code, r²SCAN single point with Bader charges (4 atoms, 2,048 k-points): 15 s on 4 vCPUs (AMD EPYC)."]}}